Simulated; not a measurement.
{"formula": "La5In2Si", "space_group": "Pbam", "property": "optical response and colour of a metal", "method": {"name": "r²SCAN", "program": "dft", "known_error": "In our tests on 21 metals, its reflectance near 633 nm missed the measured one by 4 percentage points in the median, but by 19 to 28 in copper, TiN and AuAl₂, and in an earlier test by 38 in VN."}, "notes": ["The spectrum is that of independent particles, without local fields or spin–orbit coupling. The free electrons' damping isn't calculated, but taken as 0.1 eV. The transitions between bands are smeared by 0.1 eV, and their lifetimes, which would smooth peaks and dips, are left out.", "A reflectance is a flat surface's at normal incidence, and the colour is that of its mirror reflection in daylight. They and ε are means over polarisations. The film is free-standing and has that mean ε, and the sunlight is AM1.5G. The sphere is far smaller than the wavelength, and a value for a range is a mean over photon energy.", "r²SCAN misplaces the f levels of La, so the transitions from or to them are unreliable.", "The lowest plasmon is taken as the first energy at which ε₁ rises through zero with an ε₂ under 2, or under 5 if that zero is sharp. The strongest peak of energy loss can lie far higher. Over 8 eV ε₁ often grazes zero, so the plasmon can be many eV wide, and another zero could have counted. Its energy hasn't been tested against measurement."], "values": {"unscreened_plasma_energy_of_free_electrons_eV": 1.97, "least_unscreened_plasma_energy_over_polarisations_eV": 1.57, "polarisation_of_plasmon_and_onset": "along c", "lowest_plasmon_eV": 11.8, "interband_onset_eV": null, "reflectance_percent": {"450 nm": 52, "550 nm": 55, "633 nm": 56, "650 nm": 56}, "permittivity_at_633_nm": {"ε1": -1.4, "ε2": 21}, "interband_ε2": {"0.5 eV": 61, "0.75 eV": 44, "1 eV": 43, "1.25 eV": 31, "1.5 eV": 26, "2 eV": 21, "3 eV": 12, "5 eV": 5.7}, "plasmonic_quality_−ε1/ε2_at_633_nm": 0.07, "colour_CIELAB": {"L*": 79, "a*": 0, "b*": 3, "C*": 3}, "sunlight_absorbed_by_an_opaque_piece_percent": 42, "daylight_through_a_10_nm_film_percent": 24, "width_of_hyperbolic_range_eV": 0.0, "absorption_of_a_small_sphere_in_water_um2_per_um3": {"400 to 700 nm": 17, "700 to 1350 nm": 5.0}, "mean_interband_ε2_from_800_to_2500_nm": 39}, "structure": {"cell": {"a": 6.98, "b": 13.475, "c": 5.364}, "sites": [["La", "2a", 0, 0, 0], ["La", "4g", 0.1422, 0.2846, 0], ["La", "4h", 0.1459, 0.5851, 0.5], ["In", "4h", 0.1028, 0.8444, 0.5], ["Si", "2c", 0, 0.5, 0]], "relaxed_in": "r²SCAN", "starting_structure": "a calculated one from the Alexandria database"}, "ground_state": {"method": "r²SCAN", "program": "dft", "energy_above_hull_meV_per_atom": 31, "magnetic_order": "none"}, "notes_on_the_results": {"notes": ["The free electrons' plasma energy is 1.97 eV (1.6 along a, 1.6 along b and 2.5 along c). The plasmon is given for light polarised along c, where the crystal conducts best. That polarisation's ε₁ first rises through zero at 0.57 eV, but with an ε₂ of 47 that is too damped to count as a plasmon. The lowest zero that is sharp, or has little loss, is the plasmon at 11.80 eV.", "For light polarised along c, the ε₂ of the transitions between bands is already over 1 at 0.3 eV, the lowest energy that is looked at, so no onset is given. A clear window, in which it stays under 1 just above the plasmon, is looked for only where the plasmon lies under 5 eV.", "At 633 nm, depending on the polarisation, it reflects 59% along a, 55% along b and 55% along c, a contrast of 4 points.", "The absorption of a small sphere of it in water has no strong, clear peak between 0.5 and 5 eV, but rises to 86 μm² per μm³ by 5 eV. The sphere's plasmon needs ε₁ near −3.5 and a small ε₂.", "From 1.00 eV to 1.43 eV, ε₁ is negative for one polarisation and positive for another, and that is the widest of several such stretches. But to count as hyperbolic it has to be larger in size than ε₂ in both, and no such range is 0.05 eV wide. Within that stretch it comes nearest at 1.16 eV, where ε is −3.2 + 36i along a, 5.0 + 35i along b and −4.4 + 34i along c."]}, "run_times": {"this_property": ["r²SCAN single point with independent-particle optics (16 atoms, 140 k-points, 70-point k-mesh for the optics, 341 bands, k·p interpolation between the k-points): 2.4 min on 16 vCPUs (AMD EPYC)."]}}